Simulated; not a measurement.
{"formula": "SrPd2GeSi", "space_group": "I4mm", "property": "band gap", "method": {"name": "HSE06, without phonons or spin–orbit coupling", "program": "dft", "known_error": "In our tests HSE06 closed several narrow gaps, of up to 0.3 eV, and an optical one of 0.75 eV. A zero can also be false where the real crystal has a lower symmetry."}, "values": {"band_gap_eV": 0.0}, "structure": {"cell": {"a": 4.355, "c": 10.101}, "sites": [["Sr", "2a", 0, 0, 0], ["Pd", "4b", 0, 0.5, 0.246], ["Ge", "2a", 0, 0, 0.3777], ["Si", "2a", 0, 0, 0.6332]], "relaxed_in": "r²SCAN", "starting_structure": "a calculated one from the Open Quantum Materials Database"}, "ground_state": {"method": "r²SCAN", "program": "dft", "energy_above_hull_meV_per_atom": 4, "band_gap_eV": 0.0, "magnetic_order": "none"}, "run_times": {"this_property": ["HSE06 single point with band energies (5 atoms, 147 k-points, bands at 9 k-points): 21 s on 16 vCPUs (AMD EPYC)."]}}